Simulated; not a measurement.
{"reaction": "Te(OMe)2 → Te(OMe) + OMe", "what": "Loss of OMe from dimethoxotellurium as a radical, in the gas", "ligands": {"OMe": "methoxo"}, "about": "Each species is calculated as one uncharged molecule in vacuum, in its lowest form found, whatever its form in a real solid, liquid or vapour. Molecules are chosen to fill series, and some have never been made.", "series": ["Loss of OMe from M(OMe)2 as a radical, in the gas", "Loss of X from TeX2 as a radical, in the gas", "Loss of OMe from Te(OMe)Z as a radical, in the gas"], "method": {"program": "The DFT code, in Gaussian basis sets, with all electrons and scalar relativity (X2C).", "structures": "Shapes, conformers and spins were searched with the learned potential OrbMol-v2. The lowest few of each spin were then relaxed in PBE0-D3(BJ), which also gave the harmonic vibrations. That used x2c-TZVPPall on C and H, and the energies' basis on other atoms.", "energies": "Single points on those structures, each with a search for lower electronic states, in x2c-TZVPPall (quadruple zeta from K on) with added diffuse functions, and with no counterpoise correction. Open shells are unrestricted, and so is a singlet where that lowers it. Each species has the spin that is lowest in ωB97M-V, which is the main method. ωB97M(2) is a double hybrid.", "CCSD(T)": "On restricted Hartree–Fock orbitals, in x2c-TZVPPall, plus MP2's change on going to x2c-QZVPPall with added diffuse functions. Hf to Hg instead have cc-pwCVTZ-PP and cc-pwCVQZ-PP, with core potentials. The valence is correlated, with any shells just under it, and the rest is frozen. It isn't extrapolated to a complete basis.", "thermal_terms": "An ideal gas at 1 bar, of rigid rotors with PBE0-D3(BJ)'s unscaled harmonic vibrations. The entropy of modes under about 100 cm⁻¹ is damped by Grimme's formula. Only one conformer counts, so entropies and free energies of floppy molecules are rough. All the methods share these terms, and the spin–orbit shift.", "charges_and_bond_orders": "Intrinsic charges and spin populations come from the DFT code's own form of intrinsic atomic orbitals, and bond orders are Wiberg–Mayer indices in similar orbitals.", "spin_orbit_coupling": "Its shift is that of self-consistent two-component PBE0, in a triple-zeta basis with spin–orbit core potentials on heavy atoms. A light degenerate radical has its first-order lowering instead, and a free F, Cl or Br atom has its hydride's shift plus that lowering (an atom's from the DFT code's built-in PBE atom)."}, "check_against_measurements": "This reaction counts as unchecked, as the check had too few cases like it. On 36 measured main-group bond enthalpies (nearly all to H, halogens or alkyls, and none of them to Ga or In), ωB97M-V is off by a mean of 10 kJ/mol (3.1%), and passes the marks that were set beforehand.", "check_of_the_search": "Of 139 random reactions that were searched again, with 2.5 times the effort and other random starts, 0 of 263 species and 2 of 32 saddles came out over 4 kJ/mol lower. The largest fall in a barrier was 41 kJ/mol (13%). The reaction enthalpies moved by a mean of 0.1 kJ/mol (0.04%). That leaves out 1 whose repeat hadn't ended.", "products_less_reactants": {"enthalpy_at_298_K_kJ_per_mol": {"ωB97M-V": 226.3, "PBE0-D3(BJ)": 217.6, "r²SCAN-D4": 214.0, "ωB97M(2)": 239.1, "CCSD(T)": 238.4}, "agreement": "The 5 values agree on its sign. They span 25 kJ/mol, or 11% of ωB97M-V's.", "its_parts_kJ_per_mol": {"ωB97M-V electronic energy": 252.9, "spin–orbit shift": -13.3, "PBE0-D3(BJ) zero-point energy": -15.5, "heating to 298 K": 2.2}, "PBE0-D3(BJ)_entropy_at_298_K_J_per_mol_K": 167, "ωB97M-V_Gibbs_energy_at_1_bar_kJ_per_mol": {"298 K": 176, "500 K": 142, "700 K": 107}, "D3(BJ)_dispersion's_part_of_PBE0's_value_kJ_per_mol": 7.8}, "the_broken_bond_in_PBE0-D3(BJ)": {"ligand": "OMe", "distances_Å": {"Te–O": 1.944}, "bond_order": 0.82, "relaxed_force_constant_N_per_m": 327, "ligand's_intrinsic_charge_e": -0.42, "ligand's_Bader_charge_e": -0.56, "electronic_energy_to_part_the_unrelaxed_fragments_kJ_per_mol": 250, "their_relaxation_afterwards_kJ_per_mol": {"the rest": 0, "the ligand": -6}}, "ceilings_on_the_rate": {"method": "A rough ceiling, as no path was searched: the equilibrium constant, times the rate at which the two products would rejoin if every collision of hard spheres 5 Å across did so, and at most kT/h. A barrier to rejoining, a change of spin or the need to line up makes the real rate lower, perhaps by powers of ten. It's the forward rate alone, in the high-pressure limit, so a small molecule at a reactor's pressure can be far slower, and a surface far faster. The rates aren't checked against measurements, and an error of 10 kJ/mol changes one 8-fold at 300 °C. The methods share their entropies, whose error can be tenfold too, and isn't in the spread.", "200 °C": {"log10_of_the_rate_per_s": {"ωB97M-V": -6.3, "PBE0-D3(BJ)": -5.3, "r²SCAN-D4": -4.9, "ωB97M(2)": -7.7, "CCSD(T)": -7.6}, "spread_across_methods_in_powers_of_ten": 2.8, "in_ωB97M-V": {"set_by": "the products' parting", "ΔH_kJ_per_mol": 225, "log10_of_the_prefactor_of_exp(−ΔH/RT)_per_s": 18.6}}, "300 °C": {"log10_of_the_rate_per_s": {"ωB97M-V": -1.9, "PBE0-D3(BJ)": -1.1, "r²SCAN-D4": -0.8, "ωB97M(2)": -3.1, "CCSD(T)": -3.0}, "spread_across_methods_in_powers_of_ten": 2.3, "in_ωB97M-V": {"set_by": "the products' parting", "ΔH_kJ_per_mol": 224, "log10_of_the_prefactor_of_exp(−ΔH/RT)_per_s": 18.5}}, "400 °C": {"log10_of_the_rate_per_s": {"ωB97M-V": 1.1, "PBE0-D3(BJ)": 1.8, "r²SCAN-D4": 2.1, "ωB97M(2)": 0.1, "CCSD(T)": 0.2}, "spread_across_methods_in_powers_of_ten": 2.0, "in_ωB97M-V": {"set_by": "the products' parting", "ΔH_kJ_per_mol": 223, "log10_of_the_prefactor_of_exp(−ΔH/RT)_per_s": 18.4}}}, "species": [{"species": "Te(OMe)2", "name": "dimethoxotellurium", "formula": "C2H6O2Te", "spin": "singlet", "starts_relaxed": {"by the learned potential": 32, "by DFT, until clearly higher": 1}, "in_PBE0-D3(BJ)": {"bonds_to_the_centre": [{"ligand": "OMe", "count": 2, "distances_Å": {"Te–O": 1.944}, "bond_order": 0.82, "relaxed_force_constant_N_per_m": 327, "ligand's_intrinsic_charge_e": -0.42}], "angles_degrees": {"O–Te–O": [97]}, "centre's_charge_e": {"intrinsic": 0.84, "Bader": 1.12}, "dipole_moment_D": 0.07, "highest_filled_level_eV": -6.07, "orbital_gap_eV": 4.54, "zero_point_energy_kJ_per_mol": 218.9, "entropy_at_298_K_J_per_mol_K": 367, "strongest_harmonic_infrared_bands_[cm⁻¹,km/mol]": [[571, 82], [1065, 208], [1080, 86], [3022, 120], [3095, 50]], "atoms_Å": "Te 0.000 0.000 0.000; C -2.836 -0.543 0.036; O -1.583 -1.063 -0.377; H -3.078 0.382 -0.494; H -2.859 -0.350 1.113; H -3.587 -1.297 -0.207; C 0.017 0.970 -2.720; O -0.262 1.343 -1.381; H -0.657 0.180 -3.063; H 1.050 0.630 -2.838; H -0.139 1.858 -3.334"}}, {"species": "Te(OMe)", "name": "methoxotellurium", "formula": "CH3OTe", "spin": "doublet", "⟨S²⟩_in_ωB97M-V": 0.754, "starts_relaxed": {"by the learned potential": 24, "by DFT, until clearly higher": 3}, "in_PBE0-D3(BJ)": {"bonds_to_the_centre": [{"ligand": "OMe", "count": 1, "distances_Å": {"Te–O": 1.943}, "bond_order": 0.99, "relaxed_force_constant_N_per_m": 348, "ligand's_intrinsic_charge_e": -0.35}], "centre's_charge_e": {"intrinsic": 0.35, "Bader": 0.51}, "centre's_intrinsic_spin_population": 0.87, "dipole_moment_D": 1.23, "highest_filled_level_eV": -6.11, "orbital_gap_eV": 2.43, "zero_point_energy_kJ_per_mol": 108.0, "entropy_at_298_K_J_per_mol_K": 301, "strongest_harmonic_infrared_bands_[cm⁻¹,km/mol]": [[592, 41], [1075, 128], [3027, 56], [3101, 24], [3122, 15]], "atoms_Å": "Te 0.000 0.000 0.000; C -2.157 -1.640 1.036; O -1.491 -0.397 1.180; H -1.479 -2.479 1.213; H -2.597 -1.746 0.042; H -2.951 -1.658 1.784"}}, {"species": "OMe", "name": "methoxyl radical", "formula": "CH3O", "smiles": "C[O]", "spin": "doublet", "⟨S²⟩_in_ωB97M-V": 0.754}], "run_times": ["search over shapes, conformers and spins, with the learned potential OrbMol-v2, 3 runs (5 to 11 atoms): 16 to 44 s each on 4 vCPUs (AMD EPYC).", "PBE0-D3(BJ) relaxations and vibrations, in the DFT code, 3 runs (5 to 11 atoms): 26 to 275 s each on 4 vCPUs (AMD EPYC, Intel Xeon).", "single points in four functionals, with PBE0's charges and bond orders, in the DFT code, 3 runs (5 to 11 atoms): 17 to 120 s each on 4 vCPUs (AMD EPYC, Intel Xeon).", "PBE0 single points without and with spin–orbit coupling, in the DFT code, 3 runs (5 to 11 atoms): 7 to 38 s each on 4 vCPUs (AMD EPYC).", "CCSD(T) in a triple-zeta basis, and MP2 in a quadruple-zeta one, in the DFT code (11 atoms): 50 s on 16 vCPUs (AMD EPYC).", "CCSD(T) in a triple-zeta basis, and MP2 in a quadruple-zeta one, in the DFT code (6 atoms): 77 s on 8 vCPUs (AMD EPYC).", "CCSD(T) in a triple-zeta basis, and MP2 in a quadruple-zeta one, in the DFT code (5 atoms): 16 s on 4 vCPUs (AMD EPYC).", "PBE0-D3(BJ) single points of the two unrelaxed fragments, in the DFT code (6 atoms): 16 s on 4 vCPUs (AMD EPYC)."]}